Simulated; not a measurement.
{"formula": "AgCuIn2S4", "space_group": "I-4", "property": "lattice thermal conductivity", "of": {"temperature_K": 300}, "method": {"name": "the phonons' Boltzmann equation with three-phonon, four-phonon and isotope scattering, and wave-like tunnelling between branches, on forces from r²SCAN", "program": "The DFT code, phono3py 4.13 and FourPhonon 1.3, with our own scripts for the force constants", "known_error": "In our test of r²SCAN near 300 K on 44 crystals that are bonded in three dimensions, it lay typically 13% above single crystals' measured values and 50% above polycrystals', and one in ten was off by a factor of 2."}, "notes": ["Ag and Cu are ordered here on sites with like surroundings, over which a real sample may mix them at random. The conductivity is the ordered model's. Scattering by disorder is left out, so the disordered alloy's may be several times lower, above all where it mixes unlike masses.", "The conductivity is a mean over directions, for the perfect lattice as it is at 0 K, whether or not that survives to this temperature.", "The force constants were fitted to the forces in 178 randomly displaced supercells, with Born charges found by perturbation theory with r²SCAN.", "The strongest bonds set the cubic forces' share, which says little of a loosely held atom.", "The carriers' medians are weighted by the heat that each mode carries, and that of the free path needn't be the product of the other two. These medians follow whichever modes still carry the heat, so more scattering can raise them.", "Branches are counted from the lowest at each wavevector.", "The phonons' mesh has 1,210 wavevectors, and a listed mode's share of the heat is that of all its equivalent wavevectors together. The modes nearest Γ also stand for the longer waves that the mesh misses, so their shares, and those of the lowest frequencies, depend on the mesh. The four-phonon rates are sampled at random, so the lifetime and share of a mode that is scattered mostly that way can be far off.", "Tunnelling between branches is in the conductivity, and is left out of the shares of the heat and of the medians.", "The grains' walls are taken to scatter every phonon.", "An element's sites are numbered in the order in which the structure lists them.", "Wavevectors q are in the reciprocal axes of the conventional cell.", "The remaining notes are on the crystal's structure and ground state.", "r²SCAN puts Cu's and Ag's filled d levels too high, so such a compound's gap is typically 0.6 to 1.1 eV too narrow, and can close."], "values": {"conductivity_W_per_m_K": 2.5, "conductivity_by_axis_W_per_m_K": {"a": 2.5, "b": 2.5, "c": 2.5}, "isotopically_pure_conductivity_W_per_m_K": 2.5, "conductivity_in_100_nm_grains_W_per_m_K": 1.4, "frequency_below_which_heat_is_carried_in_100_nm_grains_cm-1": {"50%": 35, "90%": 96}, "percent_of_heat_by_the_lowest_three_branches_in_100_nm_grains": 64, "lattice_thermal_diffusivity_mm2_per_s": 1.5, "isochoric_heat_capacity_MJ_per_m3_K": 1.67, "heat_carriers": {"median_free_path_nm": 81, "median_speed_km_per_s": 1.9, "median_lifetime_ps": 40, "percent_of_heat_capacity_that_carries_half_the_heat": 0.42}, "frequency_below_which_heat_is_carried_cm-1": {"50%": 26, "90%": 75}, "percent_of_heat_by_frequency_cm-1": {"0 to 20": 24, "20 to 30": 33, "30 to 40": 19, "40 to 50": 4, "50 to 60": 4, "60 to 70": 4, "70 to 80": 3, "80 to 90": 2, "90 to 100": 2, "over 100": 5}, "percent_of_heat_by_branch": {"1": 33, "2": 28, "3": 19, "4": 3, "5": 2, "6": 3, "7 to 24": 12}, "modes_that_carry_the_most_heat": [{"branch": 3, "at": "q = (1/11, 0, 0)", "equivalent_wavevectors": 4, "frequency_cm-1": 22, "speed_km_per_s": 4.0, "lifetime_ps": 80, "percent_of_heat": 6.9}, {"branch": 2, "at": "q = (1/11, 0, 0)", "equivalent_wavevectors": 4, "frequency_cm-1": 13, "speed_km_per_s": 2.3, "lifetime_ps": 170, "percent_of_heat": 4.9}, {"branch": 3, "at": "q = (0, 0, 1/5)", "equivalent_wavevectors": 2, "frequency_cm-1": 25, "speed_km_per_s": 4.1, "lifetime_ps": 88, "percent_of_heat": 4.6}, {"branch": 1, "at": "q = (1/11, 0, 0)", "equivalent_wavevectors": 4, "frequency_cm-1": 12, "speed_km_per_s": 2.1, "lifetime_ps": 160, "percent_of_heat": 4.0}, {"branch": 1, "at": "q = (1/11, 0, 1/5)", "equivalent_wavevectors": 8, "frequency_cm-1": 12, "speed_km_per_s": 1.5, "lifetime_ps": 150, "percent_of_heat": 3.5}, {"branch": 2, "at": "q = (1/11, 0, 1/5)", "equivalent_wavevectors": 8, "frequency_cm-1": 20, "speed_km_per_s": 2.3, "lifetime_ps": 59, "percent_of_heat": 3.2}, {"branch": 3, "at": "q = (1/11, 1/11, 0)", "equivalent_wavevectors": 4, "frequency_cm-1": 32, "speed_km_per_s": 3.9, "lifetime_ps": 39, "percent_of_heat": 2.8}, {"branch": 3, "at": "q = (1/11, 0, 1/5)", "equivalent_wavevectors": 8, "frequency_cm-1": 34, "speed_km_per_s": 3.9, "lifetime_ps": 16, "percent_of_heat": 2.4}], "heat_capacity_weighted_anharmonic_linewidth_percent_of_frequency": 2.2, "cubic_forces_at_classical_thermal_displacements_percent_of_harmonic": 23, "four_phonon_percent_of_heat_carrying_phonons_scattering": 31, "tunnelling_percent_of_conductivity": 4}, "structure": {"cell": {"a": 5.671, "c": 11.362}, "sites": [["Ag", "2a", 0, 0, 0], ["Cu", "2c", 0, 0.5, 0.25], ["In", "2b", 0, 0, 0.5], ["In", "2d", 0, 0.5, 0.75], ["S", "8g", 0.2318, 0.2588, 0.3668]], "relaxed_in": "r²SCAN", "starting_structure": "a calculated one from the Materials Project"}, "ground_state": {"method": "r²SCAN", "program": "dft", "energy_above_hull_meV_per_atom": 6, "magnetic_order": "none"}, "notes_on_the_results": {"notes": ["The conductivity would be 52% higher without four-phonon scattering, and unchanged in the relaxation-time approximation.", "Our own correction for the longest sound waves, which phono3py's mesh samples poorly, gives 16% of the conductivity.", "Tunnelling isn't calculated again for the mean values without four-phonon scattering, with one isotope of each element and in grains, but is held at 0.11 W/(m K).", "By the fitted force constants, the lowest optical mode at Γ is 48 cm⁻¹, moving the atoms mostly perpendicular to c, with 55% of its kinetic energy on Ag, 18% on Cu, 15% on In (14% on In2) and 12% on S; and the lowest mode of the waves that double the cell, at q = (1/2, 1/2, 0), is 38 cm⁻¹, moving the atoms mostly perpendicular to c, with 70% of its kinetic energy on Ag, 13% on S and 13% on In (13% on In1). Under 40 cm⁻¹ the fit can be off by tens of cm⁻¹, and can hide a weak instability.", "A separate calculation of its harmonic spectrum, by frozen waves, found no imaginary mode at its own wavevectors."]}, "run_times": {"this_property": ["Drawing of randomly displaced supercells: 1 s on 4 vCPUs (Intel Xeon).", "r²SCAN single point, 182 runs: from 10 s (24 atoms, 36 k-points) to 82 s (40 atoms, 60 k-points) on 16 vCPUs (AMD EPYC), summing to 66 min.", "r²SCAN DFPT permittivity and Born charges with their ground state (8 atoms, 200 k-points, further k-points of its own for the field's response): 83 s on 16 vCPUs (AMD EPYC).", "phono3py and FourPhonon, phonon Boltzmann transport with three-phonon scattering and randomly sampled four-phonon processes, after a fit of force constants to given forces (8 atoms, 1,210 three-phonon q-points): 3.4 min on 16 vCPUs (AMD EPYC).", "Together these used 19 vCPU-hours."]}}